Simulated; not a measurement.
{"formula": "La3PtTe2", "space_group": "I4/mmm", "property": "electric field gradients and quadrupole couplings", "method": {"name": "r²SCAN+rVV10", "program": "dft", "known_error": "These runs use the DFT code's usual PAW data, as the ground state did."}, "notes": ["The gradients are for atoms at rest. Vzz is the tensor's principal value of largest size. A coupling is the size of eQVzz/h, for the isotope's tabulated quadrupole moment Q (Stone, IAEA, INDC(NDS)-0833, 2021). A site's number counts its element's sites in the structure's order.", "Spin–orbit coupling is left out, which can move the gradients at and beside Pt and Te. In our tests it moved some heavy elements' by next to nothing, and Bi's in Bi₂Se₃ by over half.", "We haven't compared a gradient at Pt with measurement, so the known error doesn't cover it.", "The gradients are those of the magnetic state, whose order, uneven filling of the orbitals or slight distortion can give a site a gradient or an asymmetry that the structure's symmetry forbids. Where it makes a site's atoms differ, the largest is given. An NQR line leaves out the hyperfine field of that order, which would split it."], "caution": "Some of these results are doubtful; see the notes after them.", "structure": {"cell": {"a": 4.54, "c": 18.695}, "sites": [["La", "2a", 0, 0, 0], ["La", "4e", 0, 0, 0.3533], ["Pt", "2b", 0, 0, 0.5], ["Te", "4e", 0, 0, 0.1741]], "relaxed_in": "r²SCAN+rVV10", "starting_structure": "a calculated one from the Alexandria database"}, "values": {"sites": {"La1": {"Vzz_1e21_V_per_m2": 10.9, "asymmetry": 0.0, "isotope": "139La", "quadrupole_coupling_size_MHz": 54.3, "highest_NQR_line_MHz": 11.6}, "La2": {"Vzz_1e21_V_per_m2": 5.37, "asymmetry": 0.0, "isotope": "139La", "quadrupole_coupling_size_MHz": 26.7, "highest_NQR_line_MHz": 5.73}, "Pt": {"Vzz_1e21_V_per_m2": 69.1, "asymmetry": 0.0, "Vzz_axis": "along c (towards a neighbouring La)"}, "Te": {"Vzz_1e21_V_per_m2": -2.67, "asymmetry": 0.0}}}, "ground_state": {"method": "r²SCAN+rVV10", "program": "dft", "energy_above_hull_meV_per_atom": 71, "magnetic_order": "ferromagnetic", "kind_of_order_is_decided_in_this_method": false}, "notes_on_the_results": {"notes": ["By Löwdin's projections in the DFT code, Pt's d orbitals hold 8.94 electrons, and dxy + dx²−y² − (dxz + dyz)/2 − dz² is +0.20, with z along the axis of Vzz. These counts move charge from anions to cations, so they compare only between sites with like neighbours, and to about 0.03 electron. A positive imbalance makes Vzz more positive, but uneven p orbitals, which aren't counted, often outweigh it.", "The gradient at Pt is what is left of large parts that cancel.", "At La1, La2 and Te, a coarser mesh of k-points may change the gradient by up to a quarter, or by 0.04 × 10²¹ V/m² where it is small.", "The remaining notes are on the crystal's structure and ground state.", "The magnetic order is undecided, since the lowest states are too close to rank with confidence. DFT often gives a metal weak moments that the real one lacks, so this one's may not be real."]}, "run_times": {"this_property": ["r²SCAN+rVV10 single point with electric field gradients (6 atoms, 1,944 k-points, spin-polarised): 3.1 min on 4 vCPUs (Intel Xeon).", "r²SCAN+rVV10 single point with electric field gradients on a coarser k-mesh as a check (6 atoms, 1,125 k-points, spin-polarised): 1.8 min on 4 vCPUs (Intel Xeon).", "r²SCAN+rVV10 single point (6 atoms, 512 k-points, spin-polarised): 35 s on 16 vCPUs (AMD EPYC).", "Together these used 29 vCPU-minutes."]}}